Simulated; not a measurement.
{"conductor": "PtAl (B20)", "space_group": "P2_13 (198)", "atoms_in_the_bare_cut's_repeat": "Al4Pt4", "nominal_diameter_nm_at_r²SCAN's_lattice": 0.42, "about": "The ballistic conductance counts the channels that are open along the current, with the atoms at rest. It's the most that this perfect periodic structure could pass, with ideal contacts, and isn't a resistivity: a real line conducts far less once it's longer than a mean free path, and roughness can scatter its surface's states most.", "method": "Plane-wave PAW DFT in VASP, in r²SCAN, PBEsol, RPBE and PBEsol+SOC, at 450 eV, with the datasets Al and Pt, about 11 Å of vacuum and no dipole correction. The structure is r²SCAN's, and in PBEsol and RPBE it's scaled evenly to that method's own bulk volume, without being relaxed again. PBEsol+SOC adds spin–orbit coupling to PBEsol's converged potential, without further self-consistency. The self-consistent run, which gives the work function, has a Gaussian smearing of 0.06 eV, and k-points that span 60 Å or more. In its fixed potential we took the bands and their slopes at 40 k-points in r²SCAN, on a mesh that is 4 times as fine near the Fermi level. Our own script then continued each level linearly across its cell of that mesh, found the chemical potential at 300 K, and averaged the number of open channels over the electrons' energies. The bulk's values are calculated likewise, along the same direction. The nominal diameter and cross-section are those of a cylinder that holds the conductor's atoms at the bulk's mean volume for an atom. The excess energy is at 0 K, over as much of the bulk crystal as its atoms make. 1 fΩ m² is 10⁻¹⁵ Ω m², and one quantum is 77.5 µS.", "structure_found_by": "Of the round cuts of about this diameter through the crystal, we took the one that breaks the fewest bonds for its girth and keeps near the formula, by a count of bonds and not by DFT. It keeps r²SCAN's bulk lattice along its axis, in the shortest repeat. PBEsol relaxed all its atoms, both as cut and from a shaken start with no symmetry. The shaken one ended 0.279 eV lower, and r²SCAN then relaxed that. Longer repeats and other packings weren't searched, so it needn't be the lowest form, and a real wire might reconstruct or break up. r²SCAN's relaxation has 0.1 eV of smearing, and k-points that span 40 Å or more. With those it also tried a start with parallel moments and one with mixed signs. No moment of 0.1 μB stayed that lowers the cell by 3 meV, so the final runs start with no spin. r²SCAN was also searched again with its final run's settings, from parallel and mixed moments, and the lowest settled state is taken if it's over 3 meV lower, in that method alone and with no further relaxation.", "tests": "Our sums gave free electrons' exact conductance within 1% in one, two and three dimensions, but they can miscount at a node or a small gap, usually upwards, unless the mesh there is very fine. Several metals' bulk conductances are within about 1% of those that a second code, our DFT code, gave by another method, and CoSi's and CuAl2's within 3%. A finer mesh moved most tested bulks' by at most about 1%. In six wires, of Cu, Ru, Mo, NiAl, CoSi and NbAs, a cutoff of 600 eV, 5 Å more vacuum or denser k-points in the self-consistent run moved r²SCAN's conductance by at most 1.3%, its excess energy by 0.2% and its work function by 0.09 eV (2%). Two other settings matter more. ", "lab_check": "The conductance hasn't been checked against measurements. The work functions missed our check, on 24 clean faces of ten elements, in films of 1.5 nm or more, against Derry, Kern and Worth's recommended values (as arXiv:1902.07811 quotes them). On average r²SCAN's were 0.28 eV (5.9%) off, PBEsol's 0.20 eV (4.2%) and RPBE's 0.41 eV (8.7%), mostly too low, where our mark was 5%. Their changes between faces were 38 to 43% off, against a mark of 35%, though about 89% had the right sign.", "doubts": ["Some of these results are doubtful; see the notes after them."], "results": {"r²SCAN": {"ballistic_conductance_along": {"[111]": {"in_quanta_of_2e2_over_h": 0.0002, "per_area_of_the_cross_section_per_fOhm_m2": 0.0001, "the_bulk's_per_fOhm_m2": 0.202, "over_the_bulk's": 0.0004, "quanta_with_the_chemical_potential_shifted_by_eV": {"-0.2": 0.232, "-0.1": 0.0063, "+0.1": 0.0013, "+0.2": 0.0575}, "conductivity_over_the_bulk's_if_all_states_had_one_lifetime": 0.0001}}, "gap_eV": 0.5, "density_of_states_at_the_chemical_potential_per_eV_and_atom_of_the_conductor": 0.0003, "the_bulk's_density_of_states": 0.136, "work_function_eV": 4.13, "excess_energy_eV_per_atom": 1.793, "excess_energy_per_nominal_surface_J_m2": 2.07}, "PBEsol": {"lengths_scaled_by": 0.9981, "ballistic_conductance_along": {"[111]": {"in_quanta_of_2e2_over_h": 0.0011, "per_area_of_the_cross_section_per_fOhm_m2": 0.0006, "the_bulk's_per_fOhm_m2": 0.208, "over_the_bulk's": 0.003, "quanta_with_the_chemical_potential_shifted_by_eV": {"-0.2": 0.68, "-0.1": 0.0428, "+0.1": 0.0086, "+0.2": 0.263}, "conductivity_over_the_bulk's_if_all_states_had_one_lifetime": 0.001}}, "gap_eV": 0.4, "density_of_states_at_the_chemical_potential_per_eV_and_atom_of_the_conductor": 0.0018, "the_bulk's_density_of_states": 0.149, "work_function_eV": 4.19, "excess_energy_eV_per_atom": 1.894, "excess_energy_per_nominal_surface_J_m2": 2.2}, "RPBE": {"lengths_scaled_by": 1.0133, "ballistic_conductance_along": {"[111]": {"in_quanta_of_2e2_over_h": 0.0007, "per_area_of_the_cross_section_per_fOhm_m2": 0.0004, "the_bulk's_per_fOhm_m2": 0.233, "over_the_bulk's": 0.0017, "quanta_with_the_chemical_potential_shifted_by_eV": {"-0.2": 0.575, "-0.1": 0.0277, "+0.1": 0.0053, "+0.2": 0.185}, "conductivity_over_the_bulk's_if_all_states_had_one_lifetime": 0.0005}}, "gap_eV": 0.42, "density_of_states_at_the_chemical_potential_per_eV_and_atom_of_the_conductor": 0.0012, "the_bulk's_density_of_states": 0.185, "work_function_eV": 4.09, "excess_energy_eV_per_atom": 1.425, "excess_energy_per_nominal_surface_J_m2": 1.6}, "PBEsol+SOC": {"lengths_scaled_by": 0.9981, "ballistic_conductance_along": {"[111]": {"in_quanta_of_2e2_over_h": 0.0028, "per_area_of_the_cross_section_per_fOhm_m2": 0.0016, "the_bulk's_per_fOhm_m2": 0.202, "over_the_bulk's": 0.0079, "quanta_with_the_chemical_potential_shifted_by_eV": {"-0.2": 0.829, "-0.1": 0.0946, "+0.1": 0.0305, "+0.2": 0.508}, "conductivity_over_the_bulk's_if_all_states_had_one_lifetime": 0.0027}}, "gap_eV": 0.35, "density_of_states_at_the_chemical_potential_per_eV_and_atom_of_the_conductor": 0.0044, "the_bulk's_density_of_states": 0.167}}, "agreement_on_the_conductance_per_area": {"[111]": {"range_across_methods_as_percent_of_their_mean": 223, "it_is": "below the bulk's in every method"}}, "inside_the_wire": {"about": "In r²SCAN.", "a_bond_joins_atoms_of_the_ideal_cut_within_A": 3.12, "percent_of_the_bulk's_bonds_lost": 63, "mean_change_in_a_bond's_length_percent": -1.3, "widest_distance_across_between_nuclei_A": 4.0, "percent_of_atoms_that_lost_a_bond": 100}, "structure_in_r²SCAN": {"repeat_A": [[8.4479, 0.0, 0.0]], "currents'_directions": {"[111]": [1.0, 0.0, 0.0]}, "atoms_A": [["Pt", 1.782, 3.675, 5.974], ["Al", 6.489, 3.675, 5.983], ["Pt", 5.109, 3.944, 4.068], ["Pt", 5.015, 2.121, 7.294], ["Pt", 5.015, 4.805, 7.673], ["Al", 3.739, 5.046, 5.685], ["Al", 2.994, 3.391, 7.988], ["Al", 3.74, 2.437, 5.317]]}, "notes_on_the_results": {"doubts": ["An atom moved by 0.7 Å from the ideal cut, so this has partly rebuilt itself, and may no longer have the named faces or the crystal's packing.", "In r²SCAN, PBEsol, RPBE and PBEsol+SOC it has a gap, so only thermal carriers conduct, and their number is very unsure, as these functionals usually underestimate gaps. The work function is then counted from within that gap."]}, "run_times": ["r²SCAN relaxation of a bulk crystal, in VASP, 2 runs (8 atoms): 48 to 188 s each on 16 vCPUs (AMD EPYC).", "r²SCAN bands of a bulk crystal, in VASP (8 atoms): 1,477 s on 32 vCPUs (AMD EPYC).", "PBEsol relaxation of a bulk crystal, in VASP, 2 runs (8 atoms): 23 to 57 s each on 16 vCPUs (AMD EPYC, Intel Xeon).", "PBEsol bands of a bulk crystal, in VASP (8 atoms): 867 s on 32 vCPUs (Intel Xeon).", "RPBE relaxation of a bulk crystal, in VASP, 2 runs (8 atoms): 16 to 48 s each on 16 vCPUs (Intel Xeon).", "RPBE bands of a bulk crystal, in VASP (8 atoms): 452 s on 32 vCPUs (AMD EPYC).", "PBEsol bands with spin–orbit coupling of a bulk crystal, in VASP (8 atoms): 1,218 s on 32 vCPUs (Intel Xeon).", "PBEsol relaxation of a wire, in VASP, 2 runs (8 atoms): 207 to 517 s each on 32 vCPUs (AMD EPYC, Intel Xeon).", "r²SCAN relaxation of a wire, in VASP (8 atoms): 114 s on 32 vCPUs (Intel Xeon).", "r²SCAN single point of a wire, in VASP, 4 runs (8 atoms): 71 to 425 s each on 32 vCPUs (AMD EPYC, Intel Xeon).", "r²SCAN bands of a wire, in VASP (8 atoms): 304 s on 32 vCPUs (AMD EPYC).", "r²SCAN single point of a bulk crystal, in VASP (8 atoms): 289 s on 16 vCPUs (AMD EPYC).", "PBEsol bands of a wire, in VASP (8 atoms): 180 s on 32 vCPUs (AMD EPYC).", "PBEsol single point of a bulk crystal, in VASP (8 atoms): 93 s on 16 vCPUs (AMD EPYC).", "RPBE bands of a wire, in VASP (8 atoms): 126 s on 32 vCPUs (AMD EPYC).", "RPBE single point of a bulk crystal, in VASP (8 atoms): 99 s on 16 vCPUs (AMD EPYC).", "PBEsol bands with spin–orbit coupling of a wire, in VASP (8 atoms): 650 s on 32 vCPUs (AMD EPYC)."]}